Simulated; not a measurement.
{"formula": "YbBr3", "space_group": "R-3", "property": "Bader charges", "method": {"name": "r²SCAN+rVV10, with Bader's analysis of the density", "program": "our DFT code", "known_error": "In our tests on over 100 crystals, our DFT code's and VASP's mean charges of an element differed by 0.01 e in the median, and by about 0.3 e at most, in perchlorates, where our DFT code's match a calculation with all the electrons."}, "notes": ["A Bader charge is not an oxidation state: in a salt it's usually smaller, and in an alloy it also counts how the atoms share the space.", "Our own script averages the atoms' charges, and gives any maximum of the density on a bond between two like atoms of a non-metal or metalloid to those atoms.", "The values leave out spin–orbit coupling.", "The remaining notes are on the crystal's structure and ground state.", "r²SCAN binds trivalent Yb too weakly, by about 0.6 eV for each Yb atom beyond its usual error, and divalent YbCl₂ by 0.4, in our tests against measurement. It also puts Yb's filled 4f levels too high, which narrows the gap of a compound of divalent Yb or closes it.", "The ground state's two gaps alone don't show whether spin–orbit coupling has inverted the bands.", "Beside the open 4f shell of trivalent Ce, Eu or Yb, the gap in r²SCAN+rVV10 usually opens at the 4f levels, and was 4 to 8 times too narrow in our tests on five oxides.", "r²SCAN+rVV10 can choose the wrong magnetic order, or give one to a crystal that really has none."], "caution": "The crystal's structure or ground state is in some doubt; see the notes after the results.", "values": {"mean_charges_e": {"Yb": 1.93, "Br": -0.64}, "mean_basin_volumes_Å3": {"Yb": 14.6, "Br": 38.4}}, "structure": {"cell": {"a": 6.995, "c": 18.48}, "sites": [["Yb", "6c", 0, 0, 0.1666], ["Br", "18f", -0.0004, 0.344, 0.583]], "relaxed_in": "r²SCAN+rVV10", "starting_structure": "a calculated one from the Alexandria database"}, "ground_state": {"method": "r²SCAN+rVV10", "program": "our DFT code", "energy_above_hull_meV_per_atom": 0, "magnetic_order": "antiferromagnetic", "kind_of_order_is_decided_in_this_method": false}, "notes_on_the_results": {"notes": ["The remaining notes are on the crystal's structure and ground state.", "The magnetic order is undecided, since the states that were compared may fill their orbitals differently."]}, "run_times": {"this_property": ["Our DFT code, r²SCAN+rVV10 single point with Bader charges (8 atoms, 162 k-points, spin-polarised): 50 s on 16 vCPUs (Intel Xeon)."]}}